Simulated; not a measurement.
{"formula": "Ba3SnP3", "space_group": "P2_1/c", "property": "surface energy and band edges", "of": {"face": "(1 0 0)", "termination": "half a plane of Ba, with P at 1.34 Å beneath it as cut"}, "method": {"name": "r²SCAN+rVV10 on a slab, with HSE06 for the band edges that are marked so", "program": "dft", "known_error": "In our tests on ten faces, ionisation energies were on average 0.4 eV off in HSE06 and 0.8 in r²SCAN, and up to 1.1 and 1.7 too low (MgO), and seven faces' affinities 0.3 and 0.4 eV off on average, and up to 0.9 and 1.2; the surface energy is untested."}, "notes": ["The band edges are the crystal's own, and leave out the face's states in the gap.", "The cut leaves half of one plane on each side, and a face that ends in a whole plane can have very different values.", "The cut breaks 14.6 Ba–P (3.18 to 3.73 Å) bonds per nm², for the two new faces together.", "The slab is bare and stoichiometric. A learned potential (PET-OMat) chose its cut and starting positions, from which r²SCAN+rVV10 relaxed it, with its middle held. A reconstruction may have been missed.", "The values leave out spin–orbit coupling."], "caution": "Some of these results are doubtful; see the notes after them.", "structure": {"cell": {"a": 8.819, "b": 12.697, "c": 8.625, "beta": 114.23}, "sites": [["Ba", "4e", 0.0001, 0.1648, 0.0088], ["Ba", "4e", 0.2321, 0.5696, 0.2016], ["Ba", "4e", 0.4396, 0.2053, 0.821], ["Sn", "4e", 0.3354, 0.5062, 0.8616], ["P", "4e", 0.1664, 0.1322, 0.433], ["P", "4e", 0.2574, 0.6972, 0.8749], ["P", "4e", 0.3407, 0.0314, 0.0806]], "relaxed_in": "r²SCAN+rVV10", "starting_structure": "a calculated one from the Materials Project", "slab": {"atoms": 84, "thickness_A": 24.1, "surface_cell": {"a": 8.63, "b": 12.7, "gamma": 90.0}}}, "values": {"surface_energy_J_per_m2": 0.69, "ionisation_energy_eV": 2.16, "electron_affinity_eV": 1.14, "ionisation_energy_hse06_eV": 2.24, "electron_affinity_hse06_eV": 0.86, "gap_at_face_eV": 0.83, "empty_surface_states_below_conduction_bottom_eV": 0.19, "tensile_surface_stress_averaged_over_directions_N_per_m": 0.8, "outer_atoms_move_out_from_slab_middle_A": {"Ba": -0.29}}, "ground_state": {"method": "r²SCAN+rVV10", "program": "dft", "energy_above_hull_meV_per_atom": 0, "magnetic_order": "none"}, "notes_on_the_results": {"notes": ["The lowest of the face's empty states lies only 1.33 eV under the vacuum level, and so may reach well outside the face.", "Another cut of this face gives 0.81 J/m².", "The remaining notes are on the crystal's structure and ground state.", "At its size, the gap in r²SCAN+rVV10 is typically 20 to 40% too narrow, by our tests, and can be under half the real one."]}, "run_times": {"this_property": ["The learned potential PET-OMat, first guess at the structure, which DFT may not use (28 atoms): 8 s on 4 vCPUs (Intel Xeon).", "The learned potential PET-OMat, screening and relaxations of candidate slabs, 3 runs (at most 128 atoms): from 75 s (1 face) to 13 min (15 faces) on 16 vCPUs, summing to 17 min.", "r²SCAN+rVV10 relaxation in a fixed cell, 12 runs (cell with vacuum): from 27 s (28 atoms, 4 k-points, 5 steps) to 3.5 min (84 atoms, 6 k-points, 9 steps) on 16 vCPUs (AMD EPYC), summing to 16 min.", "r²SCAN+rVV10 single point, 19 runs: from 14 s (28 atoms, 9 k-points, cell with vacuum) to 3.1 min (84 atoms, 35 k-points, cell with vacuum) on 16 vCPUs (AMD EPYC), summing to 20 min.", "r²SCAN+rVV10 single point (28 atoms, 4 k-points, cell with vacuum): 55 s on 4 vCPUs (AMD EPYC).", "HSE06 single point with band energies (28 atoms, 10 k-points, bands at 6 k-points): 41 s on 32 vCPUs (AMD EPYC).", "r²SCAN+rVV10 single point with band energies, 5 runs: from 12 s (28 atoms, 12 k-points, bands at 1 k-point) to 5.5 min (84 atoms, 12 k-points, bands at 14 k-points, cell with vacuum) on 16 vCPUs (AMD EPYC), summing to 11 min.", "HSE06 single point, 2 runs (28 atoms, cell with vacuum): 6.2 min (4 k-points) and 17 min (9 k-points) on 16 vCPUs (AMD EPYC).", "HSE06 single point, 3 runs (56 atoms, cell with vacuum): from 80 min (4 k-points) to 2.1 h (6 k-points) on 32 vCPUs (AMD EPYC), summing to 5.2 h.", "Together these used 191 vCPU-hours.", "These runs were for 5 cuts of its faces together."]}}